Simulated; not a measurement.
{"formula": "C11H13FO4", "space_group": "C2", "property": "relaxed structure and formation energy", "method": {"name": "r²SCAN+rVV10", "program": "dft", "known_error": "On molecular and organic crystals with hydrogen in our tests, none with a Hubbard U, it put 14 formation energies 0.1 eV per atom below their measured enthalpies, and made volumes 5% too small, on average. Its competing phases and elements may have used any of our builds. Put on one zero, their energies agreed within 0.13 meV per atom in nine of ten, but about one magnetic run in fifty ended in another state."}, "notes": ["The hull is built from a list of measured and predicted phases of these elements, in the same method. Most of those were relaxed by a learned potential and then loosely by DFT, which in a few left the potential's cell as it was.", "The formation energy leaves out zero-point energy, which matters with so much hydrogen.", "The cohesive energy is relative to free atoms, and not to free molecules.", "An organic compound can lie far above the hull and still keep, since its bonds change only over high barriers.", "The groups are judged by their atoms' distances, and leave out bonds to metals.", "A label such as C1 counts that element's sites, in the structure's order.", "The formation energy is relative to graphite, H₂ molecules, O₂ molecules and F₂ molecules.", "Our list of phases has no other structure of this formula, so none was compared.", "In a crystal of molecules, the gap in r²SCAN+rVV10 was typically 35 to 45% narrower than by G₀W₀ in our tests."], "values": {"formation_energy_eV_per_atom": -0.383, "energy_above_hull_meV_per_atom": 228, "cohesive_energy_eV_per_atom": 4.78, "band_gap_eV": 4.28, "gap_is_direct": true, "least_direct_gap_eV": 4.28, "density_g_per_cm3": 1.55, "volume_Å3_per_atom": 8.43, "magnetic_order": "none", "covalent_groups_of_non_metals_per_formula_unit": {"C11H13FO4": 1}, "dimensions_of_bonding": 0, "is_polar": true, "nearest_neighbours_Å": {"H–O": 0.98, "C–H": 1.08, "C–F": 1.35, "C–C": 1.38, "C–O": 1.41}, "neighbours": {"C1, C4, C10 and C11": "1 H at 1.08 Å and 2 C at 1.38 to 1.40 Å (C–C–C 118 to 121°)", "C2": "1 F at 1.35 Å and 2 C at 1.38 and 1.39 Å", "C3": "2 H at 1.09 Å (108° apart), 1 O at 1.43 Å and 1 C at 1.52 Å (O–C–C 113°)", "C5, C7, C8 and C9": "1 H at 1.09 to 1.10 Å, 1 O at 1.41 to 1.44 Å and 2 C at 1.50 to 1.54 Å", "C6": "3 C (1 at 1.39, 1 at 1.40 and 1 at 1.50 Å)", "H1, H3 and H7": "1 O at 0.98 Å, facing 1 O at 1.77 to 1.90 Å (O–H···O 165 to 172°)", "H2, H4, H5, H6, H8, H9, H10, H11, H12 and H13": "1 C at 1.08 to 1.10 Å", "O1, O2 and O3": "1 H at 0.98 Å and 1 C at 1.41 to 1.43 Å", "O4": "2 C at 1.43 and 1.44 Å (110° apart)", "F": "1 C at 1.35 Å"}, "lowest_mixture_of_other_formulas": [{"formula": "C", "share_of_atoms": 0.345}, {"formula": "H2O", "space_group": "R-3", "share_of_atoms": 0.31, "formation_energy_eV_per_atom": -1.067, "structure_is_from": "the Materials Project"}, {"formula": "CH4", "space_group": "I-43m", "share_of_atoms": 0.172, "formation_energy_eV_per_atom": -0.258, "structure_is_from": "the Materials Project"}, {"formula": "(H3O)F", "space_group": "Pnma", "share_of_atoms": 0.172, "formation_energy_eV_per_atom": -1.363, "structure_is_from": "the Materials Project"}], "energy_above_that_mixture_meV_per_atom": 228}, "structure": {"cell": {"a": 13.048, "b": 5.018, "c": 15.247, "beta": 101.68}, "sites": [["C", "4c", 0.0418, 0, 0.3972], ["C", "4c", 0.0655, 0.8098, 0.3388], ["C", "4c", 0.0997, 0.2188, 0.8334], ["C", "4c", 0.1198, 0.1783, 0.4354], ["C", "4c", 0.1513, 0.7087, 0.1497], ["C", "4c", 0.1625, 0.7889, 0.3151], ["C", "4c", 0.1803, 0.5936, 0.2451], ["C", "4c", 0.1819, 0.0083, 0.8296], ["C", "4c", 0.2185, 0.5398, 0.0996], ["C", "4c", 0.2186, 0.1617, 0.4146], ["C", "4c", 0.2393, 0.9699, 0.3547], ["H", "4c", 0.0206, 0.5222, 0.0996], ["H", "4c", 0.0367, 1.0075, 0.5897], ["H", "4c", 0.0186, 0.0262, 0.9092], ["H", "4c", 0.0382, 0.2042, 0.7731], ["H", "4c", 0.1035, 0.3313, 0.4809], ["H", "4c", 0.1344, 0.4171, 0.8348], ["H", "4c", 0.1303, 0.2794, 0.0189], ["H", "4c", 0.1356, 0.4099, 0.249], ["H", "4c", 0.1483, 0.8105, 0.8345], ["H", "4c", 0.1765, 0.9161, 0.1508], ["H", "4c", 0.1842, 0.4593, 0.6625], ["H", "4c", 0.2325, 0.6389, 0.0391], ["H", "4c", 0.2209, 0.8014, 0.5558], ["O", "4c", 0.0435, 0.707, 0.1111], ["O", "4c", 0.0559, 0.197, 0.912], ["O", "4c", 0.1733, 0.2849, 0.0793], ["O", "4c", 0.211, 0.0334, 0.7437], ["F", "4c", 0.011, 0.6371, 0.6978]], "relaxed_in": "r²SCAN+rVV10", "before_relaxation": {"source": "a measured one from the Crystallography Open Database", "space_group": "C2", "cell": {"a": 13.243, "b": 5.112, "c": 15.52, "beta": 102.2}, "sites": [["C", "4c", 0.0444, 0, 0.3969], ["C", "4c", 0.0672, 0.8181, 0.338], ["C", "4c", 0.1033, 0.2287, 0.8341], ["C", "4c", 0.1209, 0.177, 0.4345], ["C", "4c", 0.1496, 0.7232, 0.1494], ["C", "4c", 0.1621, 0.8036, 0.3131], ["C", "4c", 0.1793, 0.6129, 0.2438], ["C", "4c", 0.185, 0.0254, 0.8292], ["C", "4c", 0.2156, 0.5568, 0.1007], ["C", "4c", 0.2171, 0.1678, 0.4125], ["C", "4c", 0.2372, 0.9839, 0.352], ["H", "4c", 0.0201, 0.576, 0.0991], ["H", "4c", 0.0285, 0.999, 0.5924], ["H", "4c", 0.0335, 0.068, 0.9086], ["H", "4c", 0.0474, 0.214, 0.7781], ["H", "4c", 0.1026, 0.316, 0.4763], ["H", "4c", 0.1298, 0.407, 0.8346], ["H", "4c", 0.1407, 0.301, 0.0285], ["H", "4c", 0.1449, 0.465, 0.2473], ["H", "4c", 0.1574, 0.851, 0.8318], ["H", "4c", 0.1692, 0.892, 0.1497], ["H", "4c", 0.1928, 0.482, 0.6655], ["H", "4c", 0.2256, 0.642, 0.0464], ["H", "4c", 0.2324, 0.777, 0.5596], ["O", "4c", 0.0424, 0.7176, 0.1118], ["O", "4c", 0.0615, 0.2014, 0.9117], ["O", "4c", 0.1704, 0.3053, 0.0813], ["O", "4c", 0.2126, 0.0583, 0.7446], ["F", "4c", 0.0076, 0.6454, 0.6978]]}}, "measured": ["Measured at 133 K: a = 13.243 Å, b = 5.112 Å, c = 15.520 Å and β = 102.20° (Bats et al., Acta Crystallographica C, 1999; COD 2008714). The relaxed volume is 4.8% smaller. In the measured cell, the relaxed fractional coordinates put every atom but H within 0.09 Å of its measured place, and every H within 0.26 Å. A measured place of H is often rough, above all where it was found with X-rays, which hardly see H and put it too near the atom that it is bonded to."], "notes_on_the_results": {"notes": ["DFT reaches this structure both by itself and after a learned potential has taken the relaxation's first steps. No distortion of lower symmetry was looked for, except any that an order of spins or orbitals brings, so the crystal may be unstable against one.", "The strongest bonds, judged by their lengths, form separate C₁₁H₁₃O₄F groups, and the shortest contact between those is H–O at 1.77 Å. Between atoms other than H it is O–O at 2.73 Å.", "No moments survive from a start with parallel spins.", "The band gap is direct, at the zone-boundary point k = (0.5, 0.5, 0). The conduction bands are as low at a point near k = (0, 0.57, 0), to within 0.01 eV. Here k is in the reciprocal axes of the conventional cell."]}, "run_times": {"relaxation_and_ground_state": ["The learned potential PET-MAD, first guess at the structure, which DFT may not use (58 atoms): 42 s on 4 vCPUs (AMD EPYC).", "r²SCAN+rVV10 single point, 2 runs (58 atoms, 25 k-points, spin-polarised): 18 to 19 s each on 16 vCPUs (AMD EPYC).", "r²SCAN+rVV10 relaxation, 4 runs (58 atoms): from 12 s (15 k-points, 3 steps) to 31 s (25 k-points, 14 steps) on 16 vCPUs, summing to 98 s.", "r²SCAN+rVV10 single point with band energies, 2 runs (58 atoms, 24 k-points): 19 s (bands at 32 k-points) and 28 s (bands at 65 k-points) on 16 vCPUs (AMD EPYC).", "Together these used 51 vCPU-minutes."]}}